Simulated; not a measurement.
{"material": "amorphous La₀.₇Ta₀.₃O₁.₅₄N₀.₁₇ on GaN", "family": "amorphous insulators on GaN and silicon carbide", "design": {"channel": "GaN", "host": "La", "guest": "Ta", "share": 0.3, "nitrogen": 0.1}, "what": "one periodic stack of amorphous La₀.₇Ta₀.₃O₁.₅₄N₀.₁₇ and GaN(0001), with two interfaces", "formula": "Ga120La26Ta11H18N127O65", "method": "Quenched from the melt with the learned potential PET-MAD, and partly relaxed in r²SCAN with the channel's inner planes held. The barriers use this stack's line-up, HSE06 edges for the channel, and dielectric-dependent PBE0 edges for the vibrating glass. The channel is two mirrored halves, whose backs are capped with hydrogen and face each other across a gap.", "check_against_measurements": {"summary": "Barriers for holes were compared with 18 photoemission values from three groups, mostly of simple oxides on GaN. A change of insulator within one group's values was 0.63 eV off, against 1.03 eV for predicting no change, but among the metal oxides alone it was hardly better than predicting no change. Barriers for electrons failed the same check (1.6 eV off, no better than no change), and oxynitrides, the interface's own dipole and the other properties are unchecked.", "properties": {"barrier for holes": {"bar": "missed, with an error in a change of 0.63 eV, where 0.5 was allowed and predicting no change gives 1.03", "least_change_taken_as_resolved": "0.65 eV"}}, "failed": {"barrier for electrons": "an error in a change of 1.63 eV, against a bar of 0.50 and 1.60 for predicting no change"}}, "known_limit": "Against 12 measured cases on GaN and SiC, ten of this method's conduction edges were within about 0.8 eV, as often high as low. MgO's was about 3 eV too low, and that of an oxide of Al and Ti 1.5 eV too high. So a change in the barrier for electrons between insulators was no better than predicting none.", "caveats": ["By our own rule, a cell is partly crystallised if its cations' strongest Bragg peak is over half a perfect crystal's. Glassy ones have 0.15 to 0.4 of it, and some lie between.", "The hybrid's gaps of these glasses can miss those of real films by about 2 eV either way. Silica's is 9.9 eV against a measured 8.9 (Afanas'ev and Stesmans, 2000), and MgO's barriers on GaN are 2.3 eV for holes and 0.1 for electrons, against a measured 1.2 and 2.8 (Supardan and colleagues, 2019)."], "against_photoemission": "This very pair wasn't compared. In the check's La₂O₃ on GaN, the barrier for holes is 0.97 eV below one group's measured value. Nitrogen moves the valence edge, and this design may miss by another amount.", "quench_ps": 13.8, "partly_crystallised": false, "strongest_bragg_peak_of_the_cations": 0.388, "barriers_ev": {"electrons": 1.478, "holes": 0.428}, "r2scan_gap_at_one_k_point_ev": 2.238, "largest_force_left_ev_angstrom": 0.452, "structure_from_learned_potential": {"lattice_angstrom": [[9.567, 5.524, 0.0], [-9.567, 5.524, 0.0], [0.0, 0.0, 47.282]], "sites_fractional": [["Ga", 0.0033, 0.5005, 0.5941], ["Ga", 0.1669, 0.8308, 0.5938], ["Ga", 0.0032, 0.0024, 0.5933], ["Ga", 0.164, 0.3296, 0.5909], ["Ga", 0.3312, 0.657, 0.5935], ["Ga", 0.3347, 0.1673, 0.5923], ["Ga", 0.4989, 0.4984, 0.5931], ["Ga", 0.6667, 0.8403, 0.596], ["Ga", 0.4951, 0.9963, 0.5829], ["Ga", 0.6643, 0.3323, 0.5934], ["Ga", 0.8351, 0.6637, 0.5952], ["Ga", 0.8368, 0.1695, 0.5942], ["N", 0.1699, 0.6667, 0.5799], ["N", 0.3292, 0.9982, 0.5783], ["N", 0.1694, 0.1662, 0.5786], ["N", 0.3336, 0.4956, 0.5787], ["N", 0.4967, 0.8283, 0.5799], ["N", 0.5013, 0.3345, 0.5792], ["N", 0.6673, 0.6701, 0.5823], ["N", 0.8338, 0.0013, 0.5805], ["N", 0.6656, 0.1649, 0.5798], ["N", 0.8331, 0.497, 0.5804], ["N", 0.9997, 0.8314, 0.5808], ["N", 0.9988, 0.3336, 0.5793], ["Ga", 0.1669, 0.6665, 0.5387], ["Ga", 0.3298, 0.9996, 0.5368], ["Ga", 0.1667, 0.1665, 0.5378], ["Ga", 0.3336, 0.4992, 0.5379], ["Ga", 0.4999, 0.8294, 0.5375], ["Ga", 0.5003, 0.3339, 0.5382], ["Ga", 0.6674, 0.6673, 0.5396], ["Ga", 0.8335, 0.0001, 0.539], ["Ga", 0.6697, 0.1695, 0.5375], ["Ga", 0.8339, 0.5003, 0.5389], ["Ga", 0.9995, 0.8328, 0.5391], ["Ga", 0.9998, 0.3339, 0.5382], ["N", 0.0, 0.5, 0.5249], ["N", 0.1667, 0.8333, 0.5249], ["N", 0.0, 0.0, 0.5249], ["N", 0.1667, 0.3333, 0.5249], ["N", 0.3333, 0.6667, 0.5249], ["N", 0.3333, 0.1667, 0.5249], ["N", 0.5, 0.5, 0.5249], ["N", 0.6667, 0.8333, 0.5249], ["N", 0.5, 0.0, 0.5249], ["N", 0.6667, 0.3333, 0.5249], ["N", 0.8333, 0.6667, 0.5249], ["N", 0.8333, 0.1667, 0.5249], ["Ga", 0.0, 0.5, 0.4836], ["Ga", 0.1667, 0.8333, 0.4836], ["Ga", 0.0, 0.0, 0.4836], ["Ga", 0.1667, 0.3333, 0.4836], ["Ga", 0.3333, 0.6667, 0.4836], ["Ga", 0.3333, 0.1667, 0.4836], ["Ga", 0.5, 0.5, 0.4836], ["Ga", 0.6667, 0.8333, 0.4836], ["Ga", 0.5, 0.0, 0.4836], ["Ga", 0.6667, 0.3333, 0.4836], ["Ga", 0.8333, 0.6667, 0.4836], ["Ga", 0.8333, 0.1667, 0.4836], ["N", 0.1667, 0.6667, 0.47], ["N", 0.3333, 1.0, 0.47], ["N", 0.1667, 0.1667, 0.47], ["N", 0.3333, 0.5, 0.47], ["N", 0.5, 0.8333, 0.47], ["N", 0.5, 0.3333, 0.47], ["N", 0.6667, 0.6667, 0.47], ["N", 0.8333, 1.0, 0.47], ["N", 0.6667, 0.1667, 0.47], ["N", 0.8333, 0.5, 0.47], ["N", 0.0, 0.8333, 0.47], ["N", 1.0, 0.3333, 0.47], ["Ga", 0.1667, 0.6667, 0.4286], ["Ga", 0.3333, 1.0, 0.4286], ["Ga", 0.1667, 0.1667, 0.4286], ["Ga", 0.3333, 0.5, 0.4286], ["Ga", 0.5, 0.8333, 0.4286], ["Ga", 0.5, 0.3333, 0.4286], ["Ga", 0.6667, 0.6667, 0.4286], ["Ga", 0.8333, 1.0, 0.4286], ["Ga", 0.6667, 0.1667, 0.4286], ["Ga", 0.8333, 0.5, 0.4286], ["Ga", 0.0, 0.8333, 0.4286], ["Ga", 1.0, 0.3333, 0.4286], ["N", 0.0, 0.5, 0.4151], ["N", 0.1667, 0.8333, 0.4151], ["N", 0.0, 0.0, 0.4151], ["N", 0.1667, 0.3333, 0.4151], ["N", 0.3333, 0.6667, 0.4151], ["N", 0.3333, 0.1667, 0.4151], ["N", 0.5, 0.5, 0.4151], ["N", 0.6667, 0.8333, 0.4151], ["N", 0.5, 0.0, 0.4151], ["N", 0.6667, 0.3333, 0.4151], ["N", 0.8333, 0.6667, 0.4151], ["N", 0.8333, 0.1667, 0.4151], ["Ga", 0.0, 0.5, 0.3737], ["Ga", 0.1667, 0.8333, 0.3737], ["Ga", 0.0, 0.0, 0.3737], ["Ga", 0.1667, 0.3333, 0.3737], ["Ga", 0.3333, 0.6667, 0.3737], ["Ga", 0.3333, 0.1667, 0.3737], ["Ga", 0.5, 0.5, 0.3737], ["Ga", 0.6667, 0.8333, 0.3737], ["Ga", 0.5, 0.0, 0.3737], ["Ga", 0.6667, 0.3333, 0.3737], ["Ga", 0.8333, 0.6667, 0.3737], ["Ga", 0.8333, 0.1667, 0.3737], ["N", 0.1667, 0.6667, 0.3602], ["N", 0.3333, 1.0, 0.3602], ["N", 0.1667, 0.1667, 0.3602], ["N", 0.3333, 0.5, 0.3602], ["N", 0.5, 0.8333, 0.3602], ["N", 0.5, 0.3333, 0.3602], ["N", 0.6667, 0.6667, 0.3602], ["N", 0.8333, 1.0, 0.3602], ["N", 0.6667, 0.1667, 0.3602], ["N", 0.8333, 0.5, 0.3602], ["N", 0.0, 0.8333, 0.3602], ["N", 1.0, 0.3333, 0.3602], ["H", 0.3333, 1.0, 0.3386], ["H", 0.1667, 0.1667, 0.3386], ["H", 0.3333, 0.5, 0.3386], ["H", 0.5, 0.8333, 0.3386], ["H", 0.6667, 0.6667, 0.3386], ["H", 0.6667, 0.1667, 0.3386], ["H", 0.8333, 0.5, 0.3386], ["H", 0.0, 0.8333, 0.3386], ["H", 1.0, 0.3333, 0.3386], ["Ga", 0.9947, 0.4927, 0.9991], ["Ga", 0.1631, 0.8308, 0.0073], ["Ga", 0.9991, 0.0046, 0.0019], ["Ga", 0.1616, 0.3299, 0.0005], ["Ga", 0.3335, 0.6684, 0.0015], ["Ga", 0.3322, 0.1655, 0.9984], ["Ga", 0.4929, 0.4946, 0.9996], ["Ga", 0.6681, 0.8297, 0.0017], ["Ga", 0.499, 0.9999, 0.9997], ["Ga", 0.6643, 0.3313, 0.9998], ["Ga", 0.8289, 0.6598, 0.9955], ["Ga", 0.8252, 0.1593, 0.0008], ["N", 0.1628, 0.6628, 0.0135], ["N", 0.3305, 0.9979, 0.0137], ["N", 0.169, 0.1669, 0.0135], ["N", 0.3293, 0.4993, 0.0139], ["N", 0.5013, 0.8345, 0.0133], ["N", 0.4969, 0.3308, 0.0131], ["N", 0.6648, 0.659, 0.0126], ["N", 0.8306, 0.9965, 0.0153], ["N", 0.6612, 0.1655, 0.0142], ["N", 0.8306, 0.4993, 0.0125], ["N", 0.9941, 0.8298, 0.0122], ["N", 0.9946, 0.3285, 0.0139], ["Ga", 0.166, 0.6641, 0.0558], ["Ga", 0.3351, 0.002, 0.0556], ["Ga", 0.1679, 0.1674, 0.055], ["Ga", 0.3332, 0.4994, 0.055], ["Ga", 0.5008, 0.8341, 0.055], ["Ga", 0.5, 0.3333, 0.0545], ["Ga", 0.6667, 0.6648, 0.0543], ["Ga", 0.8327, 0.0001, 0.0558], ["Ga", 0.6665, 0.1671, 0.0551], ["Ga", 0.8327, 0.5002, 0.0542], ["Ga", 0.9966, 0.8322, 0.0552], ["Ga", 0.9993, 0.3325, 0.0549], ["N", 0.0, 0.5, 0.0685], ["N", 0.1667, 0.8333, 0.0685], ["N", 0.0, 0.0, 0.0685], ["N", 0.1667, 0.3333, 0.0685], ["N", 0.3333, 0.6667, 0.0685], ["N", 0.3333, 0.1667, 0.0685], ["N", 0.5, 0.5, 0.0685], ["N", 0.6667, 0.8333, 0.0685], ["N", 0.5, 0.0, 0.0685], ["N", 0.6667, 0.3333, 0.0685], ["N", 0.8333, 0.6667, 0.0685], ["N", 0.8333, 0.1667, 0.0685], ["Ga", 0.0, 0.5, 0.1099], ["Ga", 0.1667, 0.8333, 0.1099], ["Ga", 0.0, 0.0, 0.1099], ["Ga", 0.1667, 0.3333, 0.1099], ["Ga", 0.3333, 0.6667, 0.1099], ["Ga", 0.3333, 0.1667, 0.1099], ["Ga", 0.5, 0.5, 0.1099], ["Ga", 0.6667, 0.8333, 0.1099], ["Ga", 0.5, 0.0, 0.1099], ["Ga", 0.6667, 0.3333, 0.1099], ["Ga", 0.8333, 0.6667, 0.1099], ["Ga", 0.8333, 0.1667, 0.1099], ["N", 0.1667, 0.6667, 0.1234], ["N", 0.3333, 1.0, 0.1234], ["N", 0.1667, 0.1667, 0.1234], ["N", 0.3333, 0.5, 0.1234], ["N", 0.5, 0.8333, 0.1234], ["N", 0.5, 0.3333, 0.1234], ["N", 0.6667, 0.6667, 0.1234], ["N", 0.8333, 1.0, 0.1234], ["N", 0.6667, 0.1667, 0.1234], ["N", 0.8333, 0.5, 0.1234], ["N", 0.0, 0.8333, 0.1234], ["N", 1.0, 0.3333, 0.1234], ["Ga", 0.1667, 0.6667, 0.1648], ["Ga", 0.3333, 1.0, 0.1648], ["Ga", 0.1667, 0.1667, 0.1648], ["Ga", 0.3333, 0.5, 0.1648], ["Ga", 0.5, 0.8333, 0.1648], ["Ga", 0.5, 0.3333, 0.1648], ["Ga", 0.6667, 0.6667, 0.1648], ["Ga", 0.8333, 1.0, 0.1648], ["Ga", 0.6667, 0.1667, 0.1648], ["Ga", 0.8333, 0.5, 0.1648], ["Ga", 0.0, 0.8333, 0.1648], ["Ga", 1.0, 0.3333, 0.1648], ["N", 0.0, 0.5, 0.1783], ["N", 0.1667, 0.8333, 0.1783], ["N", 0.0, 0.0, 0.1783], ["N", 0.1667, 0.3333, 0.1783], ["N", 0.3333, 0.6667, 0.1783], ["N", 0.3333, 0.1667, 0.1783], ["N", 0.5, 0.5, 0.1783], ["N", 0.6667, 0.8333, 0.1783], ["N", 0.5, 0.0, 0.1783], ["N", 0.6667, 0.3333, 0.1783], ["N", 0.8333, 0.6667, 0.1783], ["N", 0.8333, 0.1667, 0.1783], ["Ga", 0.0, 0.5, 0.2197], ["Ga", 0.1667, 0.8333, 0.2197], ["Ga", 0.0, 0.0, 0.2197], ["Ga", 0.1667, 0.3333, 0.2197], ["Ga", 0.3333, 0.6667, 0.2197], ["Ga", 0.3333, 0.1667, 0.2197], ["Ga", 0.5, 0.5, 0.2197], ["Ga", 0.6667, 0.8333, 0.2197], ["Ga", 0.5, 0.0, 0.2197], ["Ga", 0.6667, 0.3333, 0.2197], ["Ga", 0.8333, 0.6667, 0.2197], ["Ga", 0.8333, 0.1667, 0.2197], ["N", 0.1667, 0.6667, 0.2333], ["N", 0.3333, 1.0, 0.2333], ["N", 0.1667, 0.1667, 0.2333], ["N", 0.3333, 0.5, 0.2333], ["N", 0.5, 0.8333, 0.2333], ["N", 0.5, 0.3333, 0.2333], ["N", 0.6667, 0.6667, 0.2333], ["N", 0.8333, 1.0, 0.2333], ["N", 0.6667, 0.1667, 0.2333], ["N", 0.8333, 0.5, 0.2333], ["N", 0.0, 0.8333, 0.2333], ["N", 1.0, 0.3333, 0.2333], ["H", 0.3333, 1.0, 0.2548], ["H", 0.1667, 0.1667, 0.2548], ["H", 0.3333, 0.5, 0.2548], ["H", 0.5, 0.8333, 0.2548], ["H", 0.6667, 0.6667, 0.2548], ["H", 0.6667, 0.1667, 0.2548], ["H", 0.8333, 0.5, 0.2548], ["H", 0.0, 0.8333, 0.2548], ["H", 1.0, 0.3333, 0.2548], ["La", 0.9637, 0.1502, 0.6659], ["O", 0.1571, 0.6979, 0.7869], ["O", 0.9863, 0.0205, 0.9633], ["O", 0.6285, 0.2886, 0.7425], ["N", 0.4142, 0.7032, 0.8221], ["N", 0.8396, 0.6706, 0.9529], ["N", 0.8795, 0.6787, 0.7558], ["La", 0.1816, 0.5061, 0.7926], ["Ta", 0.2816, 0.4934, 0.7196], ["La", 0.9104, 0.5272, 0.857], ["La", 0.5665, 0.2233, 0.7917], ["N", 0.7877, 0.9114, 0.9103], ["O", 0.4096, 0.8893, 0.6831], ["O", 0.4118, 0.6439, 0.7414], ["O", 0.1559, 0.3274, 0.6301], ["N", 0.4422, 0.5999, 0.9127], ["O", 0.8257, 0.1837, 0.6327], ["O", 0.7432, 0.9597, 0.7433], ["O", 0.0581, 0.1163, 0.8539], ["La", 0.5964, 0.0576, 0.6518], ["Ta", 0.2428, 0.2151, 0.8416], ["O", 0.6768, 0.7197, 0.7871], ["O", 0.5146, 0.9908, 0.8306], ["O", 0.9167, 0.9123, 0.6772], ["La", 0.6209, 0.4996, 0.7393], ["O", 0.2255, 0.2756, 0.8066], ["O", 0.8291, 0.6436, 0.6341], ["La", 0.8559, 0.2058, 0.7387], ["O", 0.115, 0.8821, 0.8626], ["N", 0.9813, 0.4924, 0.9596], ["O", 0.8728, 0.4291, 0.9056], ["O", 0.651, 0.864, 0.6343], ["O", 0.1338, 0.5015, 0.7384], ["O", 0.0346, 0.0358, 0.6309], ["O", 0.3439, 0.1218, 0.8386], ["O", 0.5647, 0.4293, 0.786], ["O", 0.6193, 0.7093, 0.8601], ["Ta", 0.9386, 0.5799, 0.9319], ["Ta", 0.2998, 0.4407, 0.6553], ["La", 0.1627, 0.9942, 0.6617], ["O", 0.4046, 0.5978, 0.686], ["O", 0.0372, 0.918, 0.9163], ["Ta", 0.86, 0.7598, 0.7892], ["O", 0.6199, 0.116, 0.9128], ["La", 0.1727, 0.1604, 0.7595], ["O", 0.7368, 0.0898, 0.689], ["O", 0.4577, 0.4802, 0.9606], ["O", 0.834, 0.6443, 0.8906], ["O", 0.6633, 0.3618, 0.8408], ["La", 0.5608, 0.8813, 0.9288], ["La", 0.9183, 0.1697, 0.8154], ["O", 0.4646, 0.9211, 0.7465], ["Ta", 0.1644, 0.8826, 0.8998], ["La", 0.5443, 0.1602, 0.8704], ["O", 0.8545, 0.6773, 0.8252], ["La", 0.87, 0.8587, 0.8687], ["O", 0.6474, 0.3212, 0.96], ["O", 0.0242, 0.6344, 0.6924], ["O", 0.346, 0.02, 0.9056], ["O", 0.7965, 0.1343, 0.9633], ["La", 0.4176, 0.0741, 0.7251], ["O", 0.1222, 0.7112, 0.9171], ["O", 0.0145, 0.3986, 0.8283], ["La", 0.9405, 0.271, 0.9323], ["O", 0.7405, 0.946, 0.8314], ["Ta", 0.3119, 0.5143, 0.9428], ["O", 0.644, 0.3137, 0.6326], ["Ta", 0.5084, 0.1715, 0.9391], ["O", 0.7342, 0.1406, 0.7845], ["O", 0.3559, 0.3886, 0.8583], ["O", 0.4884, 0.0046, 0.9607], ["O", 0.1949, 0.8467, 0.6324], ["O", 0.3487, 0.1086, 0.7706], ["La", 0.5797, 0.5263, 0.8281], ["O", 0.3334, 0.6161, 0.6315], ["O", 0.1548, 0.6626, 0.8551], ["O", 0.6868, 0.7111, 0.7102], ["O", 0.497, 0.1718, 0.6795], ["O", 0.5193, 0.2948, 0.9077], ["La", 0.6961, 0.7074, 0.6605], ["O", 0.1608, 0.9461, 0.7203], ["La", 0.904, 0.8935, 0.7242], ["Ta", 0.4863, 0.3103, 0.6585], ["O", 0.0209, 0.5226, 0.6324], ["O", 0.164, 0.4515, 0.9137], ["O", 0.6887, 0.819, 0.9628], ["O", 0.3435, 0.6778, 0.9618], ["O", 0.4799, 0.4741, 0.6333], ["La", 0.5542, 0.8366, 0.7103], ["O", 0.0121, 0.1439, 0.7194], ["O", 0.633, 0.4646, 0.6798], ["O", 0.9792, 0.9538, 0.7851], ["O", 0.3309, 0.3691, 0.7348], ["N", 0.3131, 0.291, 0.6734], ["La", 0.6061, 0.529, 0.9187], ["O", 0.3595, 0.1598, 0.6304], ["O", 0.0292, 0.2676, 0.7736], ["O", 0.4556, 0.8316, 0.8803], ["La", 0.8484, 0.475, 0.6624], ["Ta", 0.5511, 0.8338, 0.8469], ["La", 0.2844, 0.565, 0.8747], ["O", 0.1584, 0.3406, 0.9617], ["La", 0.5934, 0.8916, 0.781], ["O", 0.3535, 0.1535, 0.96], ["Ta", 0.8607, 0.8675, 0.9422], ["La", 0.258, 0.8452, 0.8253], ["O", 0.1539, 0.4249, 0.6828], ["La", 0.2164, 0.6901, 0.6623], ["La", 0.1005, 0.7139, 0.7386]]}, "structure_after_r2scan": {"lattice_angstrom": [[9.567, 5.524, 0.0], [-9.567, 5.524, 0.0], [0.0, 0.0, 47.282]], "sites_fractional": [["Ga", 0.0047, 0.501, 0.5942], ["Ga", 0.1687, 0.8318, 0.5946], ["Ga", 0.0049, 0.0026, 0.5942], ["Ga", 0.1653, 0.3299, 0.5914], ["Ga", 0.3325, 0.6572, 0.5938], ["Ga", 0.3352, 0.1679, 0.5928], ["Ga", 0.4999, 0.4984, 0.5939], ["Ga", 0.6689, 0.8407, 0.5965], ["Ga", 0.4962, 0.997, 0.5841], ["Ga", 0.6645, 0.331, 0.5942], ["Ga", 0.8361, 0.663, 0.5958], ["Ga", 0.8379, 0.1692, 0.5942], ["N", 0.1715, 0.6677, 0.58], ["N", 0.3306, 0.9992, 0.5786], ["N", 0.17, 0.1664, 0.5787], ["N", 0.3351, 0.4958, 0.5789], ["N", 0.4984, 0.8292, 0.5802], ["N", 0.5027, 0.3351, 0.5796], ["N", 0.6683, 0.6697, 0.5825], ["N", 0.8356, 0.0012, 0.5806], ["N", 0.6667, 0.1651, 0.5798], ["N", 0.8335, 0.4962, 0.5806], ["N", 0.001, 0.8312, 0.5811], ["N", 0.0006, 0.3341, 0.5793], ["Ga", 0.1672, 0.6669, 0.539], ["Ga", 0.3302, 0.9997, 0.5373], ["Ga", 0.1668, 0.1665, 0.5382], ["Ga", 0.3337, 0.4991, 0.5382], ["Ga", 0.5, 0.8298, 0.538], ["Ga", 0.5005, 0.3341, 0.5386], ["Ga", 0.6674, 0.6673, 0.54], ["Ga", 0.8339, 0.0001, 0.5393], ["Ga", 0.6694, 0.1693, 0.5378], ["Ga", 0.8338, 0.5002, 0.5393], ["Ga", 0.9996, 0.8329, 0.5395], ["Ga", 0.0001, 0.334, 0.5385], ["N", 0.0, 0.5, 0.5249], ["N", 0.1667, 0.8333, 0.5249], ["N", 0.0, 0.0, 0.5249], ["N", 0.1667, 0.3333, 0.5249], ["N", 0.3333, 0.6667, 0.5249], ["N", 0.3333, 0.1667, 0.5249], ["N", 0.5, 0.5, 0.5249], ["N", 0.6667, 0.8333, 0.5249], ["N", 0.5, 0.0, 0.5249], ["N", 0.6667, 0.3333, 0.5249], ["N", 0.8333, 0.6667, 0.5249], ["N", 0.8333, 0.1667, 0.5249], ["Ga", 0.0, 0.5, 0.4836], ["Ga", 0.1667, 0.8333, 0.4836], ["Ga", 0.0, 0.0, 0.4836], ["Ga", 0.1667, 0.3333, 0.4836], ["Ga", 0.3333, 0.6667, 0.4836], ["Ga", 0.3333, 0.1667, 0.4836], ["Ga", 0.5, 0.5, 0.4836], ["Ga", 0.6667, 0.8333, 0.4836], ["Ga", 0.5, 0.0, 0.4836], ["Ga", 0.6667, 0.3333, 0.4836], ["Ga", 0.8333, 0.6667, 0.4836], ["Ga", 0.8333, 0.1667, 0.4836], ["N", 0.1667, 0.6667, 0.47], ["N", 0.3333, 1.0, 0.47], ["N", 0.1667, 0.1667, 0.47], ["N", 0.3333, 0.5, 0.47], ["N", 0.5, 0.8333, 0.47], ["N", 0.5, 0.3333, 0.47], ["N", 0.6667, 0.6667, 0.47], ["N", 0.8333, 1.0, 0.47], ["N", 0.6667, 0.1667, 0.47], ["N", 0.8333, 0.5, 0.47], ["N", 0.0, 0.8333, 0.47], ["N", 1.0, 0.3333, 0.47], ["Ga", 0.1667, 0.6667, 0.4286], ["Ga", 0.3333, 1.0, 0.4286], ["Ga", 0.1667, 0.1667, 0.4286], ["Ga", 0.3333, 0.5, 0.4286], ["Ga", 0.5, 0.8333, 0.4286], ["Ga", 0.5, 0.3333, 0.4286], ["Ga", 0.6667, 0.6667, 0.4286], ["Ga", 0.8333, 1.0, 0.4286], ["Ga", 0.6667, 0.1667, 0.4286], ["Ga", 0.8333, 0.5, 0.4286], ["Ga", 0.0, 0.8333, 0.4286], ["Ga", 1.0, 0.3333, 0.4286], ["N", 0.0, 0.5, 0.4151], ["N", 0.1667, 0.8333, 0.4151], ["N", 0.0, 0.0, 0.4151], ["N", 0.1667, 0.3333, 0.4151], ["N", 0.3333, 0.6667, 0.4151], ["N", 0.3333, 0.1667, 0.4151], ["N", 0.5, 0.5, 0.4151], ["N", 0.6667, 0.8333, 0.4151], ["N", 0.5, 0.0, 0.4151], ["N", 0.6667, 0.3333, 0.4151], ["N", 0.8333, 0.6667, 0.4151], ["N", 0.8333, 0.1667, 0.4151], ["Ga", 0.0, 0.5, 0.3737], ["Ga", 0.1667, 0.8333, 0.3737], ["Ga", 0.0, 0.0, 0.3737], ["Ga", 0.1667, 0.3333, 0.3737], ["Ga", 0.3333, 0.6667, 0.3737], ["Ga", 0.3333, 0.1667, 0.3737], ["Ga", 0.5, 0.5, 0.3737], ["Ga", 0.6667, 0.8333, 0.3737], ["Ga", 0.5, 0.0, 0.3737], ["Ga", 0.6667, 0.3333, 0.3737], ["Ga", 0.8333, 0.6667, 0.3737], ["Ga", 0.8333, 0.1667, 0.3737], ["N", 0.1667, 0.6667, 0.3602], ["N", 0.3333, 1.0, 0.3602], ["N", 0.1667, 0.1667, 0.3602], ["N", 0.3333, 0.5, 0.3602], ["N", 0.5, 0.8333, 0.3602], ["N", 0.5, 0.3333, 0.3602], ["N", 0.6667, 0.6667, 0.3602], ["N", 0.8333, 1.0, 0.3602], ["N", 0.6667, 0.1667, 0.3602], ["N", 0.8333, 0.5, 0.3602], ["N", 0.0, 0.8333, 0.3602], ["N", 1.0, 0.3333, 0.3602], ["H", 0.3333, 1.0, 0.3386], ["H", 0.1667, 0.1667, 0.3386], ["H", 0.3333, 0.5, 0.3386], ["H", 0.5, 0.8333, 0.3386], ["H", 0.6667, 0.6667, 0.3386], ["H", 0.6667, 0.1667, 0.3386], ["H", 0.8333, 0.5, 0.3386], ["H", 0.0, 0.8333, 0.3386], ["H", 1.0, 0.3333, 0.3386], ["Ga", 0.9945, 0.4928, 0.9984], ["Ga", 0.1644, 0.8317, 0.0064], ["Ga", 0.0009, 0.0048, 0.0008], ["Ga", 0.163, 0.3314, 0.0005], ["Ga", 0.3349, 0.6688, 0.0013], ["Ga", 0.3328, 0.1657, 0.9981], ["Ga", 0.4943, 0.495, 0.9991], ["Ga", 0.6727, 0.8305, 0.0004], ["Ga", 0.4999, 0.0002, 0.9996], ["Ga", 0.665, 0.3315, 1.0], ["Ga", 0.8294, 0.6599, 0.9942], ["Ga", 0.8262, 0.159, 0.0005], ["N", 0.164, 0.6634, 0.0133], ["N", 0.3318, 0.9986, 0.0138], ["N", 0.1697, 0.1673, 0.0134], ["N", 0.3315, 0.5001, 0.014], ["N", 0.5045, 0.835, 0.0129], ["N", 0.4973, 0.3312, 0.0131], ["N", 0.6656, 0.659, 0.0123], ["N", 0.8334, 0.997, 0.015], ["N", 0.6625, 0.1656, 0.0142], ["N", 0.8313, 0.5002, 0.0125], ["N", 0.9951, 0.8301, 0.012], ["N", 0.995, 0.3288, 0.0139], ["Ga", 0.1659, 0.6642, 0.0553], ["Ga", 0.335, 0.0019, 0.0553], ["Ga", 0.1677, 0.1672, 0.0546], ["Ga", 0.3335, 0.4995, 0.0549], ["Ga", 0.5016, 0.8343, 0.0545], ["Ga", 0.4998, 0.3333, 0.0543], ["Ga", 0.6668, 0.6648, 0.0538], ["Ga", 0.8331, 1.0, 0.0553], ["Ga", 0.6665, 0.167, 0.0549], ["Ga", 0.8327, 0.5006, 0.0538], ["Ga", 0.9965, 0.8321, 0.0546], ["Ga", 0.9991, 0.3326, 0.0546], ["N", 0.0, 0.5, 0.0685], ["N", 0.1667, 0.8333, 0.0685], ["N", 0.0, 0.0, 0.0685], ["N", 0.1667, 0.3333, 0.0685], ["N", 0.3333, 0.6667, 0.0685], ["N", 0.3333, 0.1667, 0.0685], ["N", 0.5, 0.5, 0.0685], ["N", 0.6667, 0.8333, 0.0685], ["N", 0.5, 0.0, 0.0685], ["N", 0.6667, 0.3333, 0.0685], ["N", 0.8333, 0.6667, 0.0685], ["N", 0.8333, 0.1667, 0.0685], ["Ga", 0.0, 0.5, 0.1099], ["Ga", 0.1667, 0.8333, 0.1099], ["Ga", 0.0, 0.0, 0.1099], ["Ga", 0.1667, 0.3333, 0.1099], ["Ga", 0.3333, 0.6667, 0.1099], ["Ga", 0.3333, 0.1667, 0.1099], ["Ga", 0.5, 0.5, 0.1099], ["Ga", 0.6667, 0.8333, 0.1099], ["Ga", 0.5, 0.0, 0.1099], ["Ga", 0.6667, 0.3333, 0.1099], ["Ga", 0.8333, 0.6667, 0.1099], ["Ga", 0.8333, 0.1667, 0.1099], ["N", 0.1667, 0.6667, 0.1234], ["N", 0.3333, 1.0, 0.1234], ["N", 0.1667, 0.1667, 0.1234], ["N", 0.3333, 0.5, 0.1234], ["N", 0.5, 0.8333, 0.1234], ["N", 0.5, 0.3333, 0.1234], ["N", 0.6667, 0.6667, 0.1234], ["N", 0.8333, 1.0, 0.1234], ["N", 0.6667, 0.1667, 0.1234], ["N", 0.8333, 0.5, 0.1234], ["N", 0.0, 0.8333, 0.1234], ["N", 1.0, 0.3333, 0.1234], ["Ga", 0.1667, 0.6667, 0.1648], ["Ga", 0.3333, 1.0, 0.1648], ["Ga", 0.1667, 0.1667, 0.1648], ["Ga", 0.3333, 0.5, 0.1648], ["Ga", 0.5, 0.8333, 0.1648], ["Ga", 0.5, 0.3333, 0.1648], ["Ga", 0.6667, 0.6667, 0.1648], ["Ga", 0.8333, 1.0, 0.1648], ["Ga", 0.6667, 0.1667, 0.1648], ["Ga", 0.8333, 0.5, 0.1648], ["Ga", 0.0, 0.8333, 0.1648], ["Ga", 1.0, 0.3333, 0.1648], ["N", 0.0, 0.5, 0.1783], ["N", 0.1667, 0.8333, 0.1783], ["N", 0.0, 0.0, 0.1783], ["N", 0.1667, 0.3333, 0.1783], ["N", 0.3333, 0.6667, 0.1783], ["N", 0.3333, 0.1667, 0.1783], ["N", 0.5, 0.5, 0.1783], ["N", 0.6667, 0.8333, 0.1783], ["N", 0.5, 0.0, 0.1783], ["N", 0.6667, 0.3333, 0.1783], ["N", 0.8333, 0.6667, 0.1783], ["N", 0.8333, 0.1667, 0.1783], ["Ga", 0.0, 0.5, 0.2197], ["Ga", 0.1667, 0.8333, 0.2197], ["Ga", 0.0, 0.0, 0.2197], ["Ga", 0.1667, 0.3333, 0.2197], ["Ga", 0.3333, 0.6667, 0.2197], ["Ga", 0.3333, 0.1667, 0.2197], ["Ga", 0.5, 0.5, 0.2197], ["Ga", 0.6667, 0.8333, 0.2197], ["Ga", 0.5, 0.0, 0.2197], ["Ga", 0.6667, 0.3333, 0.2197], ["Ga", 0.8333, 0.6667, 0.2197], ["Ga", 0.8333, 0.1667, 0.2197], ["N", 0.1667, 0.6667, 0.2333], ["N", 0.3333, 1.0, 0.2333], ["N", 0.1667, 0.1667, 0.2333], ["N", 0.3333, 0.5, 0.2333], ["N", 0.5, 0.8333, 0.2333], ["N", 0.5, 0.3333, 0.2333], ["N", 0.6667, 0.6667, 0.2333], ["N", 0.8333, 1.0, 0.2333], ["N", 0.6667, 0.1667, 0.2333], ["N", 0.8333, 0.5, 0.2333], ["N", 0.0, 0.8333, 0.2333], ["N", 1.0, 0.3333, 0.2333], ["H", 0.3333, 1.0, 0.2548], ["H", 0.1667, 0.1667, 0.2548], ["H", 0.3333, 0.5, 0.2548], ["H", 0.5, 0.8333, 0.2548], ["H", 0.6667, 0.6667, 0.2548], ["H", 0.6667, 0.1667, 0.2548], ["H", 0.8333, 0.5, 0.2548], ["H", 0.0, 0.8333, 0.2548], ["H", 1.0, 0.3333, 0.2548], ["La", 0.9716, 0.1609, 0.6663], ["O", 0.1572, 0.7075, 0.7875], ["O", 0.0005, 0.0185, 0.9621], ["O", 0.6198, 0.2816, 0.7435], ["N", 0.4249, 0.6903, 0.8232], ["N", 0.842, 0.6695, 0.9523], ["N", 0.8722, 0.6684, 0.7536], ["La", 0.2042, 0.5288, 0.7927], ["Ta", 0.2489, 0.463, 0.7198], ["La", 0.9033, 0.5321, 0.8564], ["La", 0.5765, 0.2411, 0.7947], ["N", 0.7977, 0.9188, 0.9097], ["O", 0.4234, 0.8831, 0.6843], ["O", 0.3584, 0.6244, 0.7423], ["O", 0.1592, 0.3279, 0.6302], ["N", 0.4467, 0.6124, 0.9126], ["O", 0.8298, 0.1838, 0.6324], ["O", 0.7446, 0.9714, 0.7432], ["O", 0.0695, 0.1502, 0.8493], ["La", 0.6068, 0.0603, 0.6556], ["Ta", 0.2637, 0.2427, 0.8435], ["O", 0.6882, 0.7463, 0.7868], ["O", 0.4995, 0.982, 0.828], ["O", 0.9222, 0.9233, 0.6795], ["La", 0.6265, 0.4955, 0.7377], ["O", 0.2929, 0.3318, 0.8087], ["O", 0.8305, 0.6421, 0.6345], ["La", 0.8684, 0.2205, 0.7414], ["O", 0.1237, 0.9277, 0.8574], ["N", 0.9776, 0.4881, 0.9594], ["O", 0.8888, 0.4338, 0.9038], ["O", 0.6571, 0.864, 0.6349], ["O", 0.0932, 0.4626, 0.738], ["O", 0.0358, 0.0325, 0.6317], ["O", 0.3708, 0.155, 0.8388], ["O", 0.5991, 0.4569, 0.7863], ["O", 0.6361, 0.7255, 0.8585], ["Ta", 0.9428, 0.5807, 0.9311], ["Ta", 0.3042, 0.4432, 0.6556], ["La", 0.1668, 0.995, 0.6639], ["O", 0.3862, 0.5841, 0.6883], ["O", 0.032, 0.8948, 0.9116], ["Ta", 0.8586, 0.7499, 0.7881], ["O", 0.6255, 0.1195, 0.9141], ["La", 0.1799, 0.1725, 0.7672], ["O", 0.7652, 0.1397, 0.6897], ["O", 0.46, 0.48, 0.9601], ["O", 0.8296, 0.6395, 0.8899], ["O", 0.6999, 0.3354, 0.8405], ["La", 0.5754, 0.8884, 0.9302], ["La", 0.9178, 0.2127, 0.8229], ["O", 0.4612, 0.9162, 0.7504], ["Ta", 0.1689, 0.8662, 0.8923], ["La", 0.5493, 0.1533, 0.8714], ["O", 0.8578, 0.6801, 0.8245], ["La", 0.8846, 0.8798, 0.8673], ["O", 0.6473, 0.3175, 0.9607], ["O", 0.0265, 0.6294, 0.6914], ["O", 0.3421, 0.0073, 0.9025], ["O", 0.7977, 0.1288, 0.9632], ["La", 0.4152, 0.0697, 0.7287], ["O", 0.1261, 0.7139, 0.9196], ["O", 0.067, 0.4494, 0.8353], ["La", 0.9439, 0.2743, 0.9325], ["O", 0.7452, 0.9772, 0.8354], ["Ta", 0.3184, 0.517, 0.9425], ["O", 0.6433, 0.3092, 0.6333], ["Ta", 0.5095, 0.1728, 0.9393], ["O", 0.748, 0.1664, 0.7864], ["O", 0.368, 0.4062, 0.8633], ["O", 0.4873, 0.0041, 0.9609], ["O", 0.2019, 0.8506, 0.6329], ["O", 0.3407, 0.094, 0.7763], ["La", 0.5472, 0.5525, 0.8238], ["O", 0.3366, 0.618, 0.6317], ["O", 0.1723, 0.7295, 0.8641], ["O", 0.6859, 0.7152, 0.7112], ["O", 0.4797, 0.1603, 0.6804], ["O", 0.5206, 0.2926, 0.9077], ["La", 0.7093, 0.7152, 0.6619], ["O", 0.1649, 0.9349, 0.7176], ["La", 0.9077, 0.9048, 0.7265], ["Ta", 0.4859, 0.3071, 0.6594], ["O", 0.0242, 0.5233, 0.6323], ["O", 0.17, 0.4427, 0.9133], ["O", 0.7039, 0.8224, 0.9621], ["O", 0.3455, 0.6772, 0.962], ["O", 0.482, 0.4755, 0.634], ["La", 0.5329, 0.8098, 0.7162], ["O", 0.0312, 0.1611, 0.7243], ["O", 0.637, 0.4602, 0.6805], ["O", 0.9974, 0.9378, 0.7834], ["O", 0.3266, 0.3668, 0.7377], ["N", 0.3162, 0.2955, 0.6746], ["La", 0.6073, 0.5348, 0.9156], ["O", 0.3597, 0.1629, 0.6306], ["O", 0.0431, 0.275, 0.7825], ["O", 0.4711, 0.8446, 0.881], ["La", 0.8509, 0.4643, 0.6626], ["Ta", 0.5552, 0.8396, 0.8477], ["La", 0.2702, 0.5788, 0.8759], ["O", 0.1602, 0.346, 0.9623], ["La", 0.6137, 0.9228, 0.7845], ["O", 0.3536, 0.1544, 0.96], ["Ta", 0.8783, 0.8696, 0.9396], ["La", 0.2545, 0.8907, 0.8202], ["O", 0.1408, 0.4126, 0.6817], ["La", 0.2212, 0.6925, 0.6627], ["La", 0.0928, 0.7061, 0.7383]]}, "definitions": "The barrier for holes is the channel's valence edge less the insulator's, and that for electrons is the insulator's conduction edge less the channel's. By our own rule, the glass's valence edge passes over one filled level for every 20 anions, which in oxides usually puts it 0.2 to 0.7 eV under the highest, and with nitrogen can put it further. Its conduction edge passes over up to as many empty levels that are spread over fewer than ten atoms.", "run_times": ["r²SCAN and HSE06 on the channel's crystal (4 atoms): 11 s on 16 vCPUs (Intel Xeon).", "melt, quench and vibrations of the glass with PET-MAD, 6 runs (92 atoms): 1,870 to 2,048 s each on 4 vCPUs (AMD EPYC).", "r²SCAN relaxation of the glass in the DFT code, 6 runs (92 atoms): 279 to 1,117 s each on 16 vCPUs (AMD EPYC, Intel Xeon).", "levels of the glass in the DFT code, once with HSE06 and twice with dielectric-dependent PBE0, 6 runs (92 atoms): 365 to 892 s each on 16 vCPUs (Intel Xeon).", "melt and quench of the insulator on the channel with PET-MAD, 10 runs (277 atoms): 1,135 to 2,462 s each on 16 vCPUs (AMD EPYC).", "r²SCAN relaxation of the stack in the DFT code, 10 runs (367 atoms): 418 to 1,374 s each on 16 vCPUs (AMD EPYC, Intel Xeon)."]}